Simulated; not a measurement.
{"formula": "KNaUBr6", "space_group": "P-31c", "property": "magnetic ground state among collinear orders", "method": {"name": "r²SCAN+U (U = 1 eV on uranium)", "program": "dft", "known_error": "On oxides and halides of Ce and uranium we have tested it on only two measured magnets, which are too few to give its error."}, "notes": ["The moments are spins alone, and a site's is that within a sphere whose radius is about 0.4 of its atom's shortest bond.", "The values with spin–orbit coupling rest on a further run, with no atom moved and the spins started along c. All the others leave it out. A small change in an actinide's spin doesn't show that the coupling matters little.", "The moments on uranium are the spins alone, without the orbital moment, which opposes the spin and is usually as large or larger. The real moments on uranium, and their order, may be quite different, or they may vanish.", "This is the lowest state found from seven collinear starts.", "In our tests on UO₂, CeO₂ and CeF₃, the gap in r²SCAN+U was about 1 to 3 eV too narrow (against the measured gaps in Chen and Kaltsoyannis, J. Phys. Chem. C 126, 11426, 2022; Lukens et al., Chemical Science, 2023; and Itoh et al., Journal of Luminescence, 2009).", "With spin–orbit coupling a gap in r²SCAN+U is usually too narrow, so it needn't be nearer the real one than the gap without."], "caution": "Some of these results are doubtful; see the notes after them.", "structure": {"cell": {"a": 7.438, "c": 14.072}, "sites": [["K", "2b", 0, 0, 0], ["Na", "2c", "1/3", "2/3", 0.25], ["U", "2d", "2/3", "1/3", 0.25], ["Br", "12i", 0.0176, 0.3726, 0.6341]], "relaxed_in": "r²SCAN+U (U = 1 eV on uranium)", "starting_structure": "a calculated one from the Alexandria database"}, "values": {"magnetic_order": "ferromagnetic", "kind_of_order_is_decided_in_this_method": false, "net_moment_μB_per_formula_unit": 2.0, "magnetisation_T": 0.069, "site_moments_μB": {"U": 1.97}, "with_spin_orbit": {"sizes_of_spin_moments_μB": {"U": 1.85}, "net_spin_moment_μB_per_formula_unit": 1.9}, "without_it_on_the_same_k_points": {"sizes_of_spin_moments_μB": {"U": 1.97}, "net_spin_moment_μB_per_formula_unit": 2.0}}, "ground_state": {"method": "r²SCAN+U", "program": "dft", "energy_above_hull_meV_per_atom": 7}, "notes_on_the_results": {"notes": ["The magnetic order is undecided, since the lowest states are too close to rank with confidence. One of them has opposed spins and no net moment, and the values are for another. The spins lie 7.4 Å or more apart and hardly couple, so they would be paramagnetic at all but the lowest temperatures.", "The electrons with a U may settle in several states, and this is the lowest that a search found in this cell."]}}